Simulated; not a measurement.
{"formula": "K3RhO3", "space_group": "P-1", "property": "effective masses", "method": {"name": "r²SCAN without spin–orbit coupling or phonons, as the bare bands' conductivity masses, averaged over each edge's carriers at 300 K", "program": "The DFT code and BoltzTraP2 26.3.1"}, "notes": ["A carrier's mass is the harmonic mean over directions.", "The distance to the next band is the least at one k-point, among the states within 0.1 eV of the edge.", "A density-of-states mass gives the effective density of states at 300 K, and can lie under the conductivity mass where a band isn't parabolic.", "Values are capped at 50 mₑ. A heavier mass is only rough, and the interpolation's noise can make it far too light.", "Coordinates of k are in the reciprocal axes of the conventional cell.", "The remaining notes are on the crystal's structure and ground state.", "In our tests on compounds of Rh, Ir, Pd, Pt or Au with oxygen or a halogen, the gap in r²SCAN was typically 30 to 50% narrower than HSE06's, which may itself be too wide."], "caution": "Some of these results are doubtful; see the notes after them.", "values": {"electron_mass_mₑ": 3.4, "electron_masses_by_direction_mₑ": {"at 6° from [1−1−1]": 1.4, "at 13° from [110]": 8.5, "at 18° from [1−11]": 15}, "electron_density_of_states_mass_mₑ": 5.3, "effective_density_of_conduction_states_at_300_K_per_cm3": 3e+20, "conduction_bottom_at": "zone-boundary point k = (0.5, −0.5, 0)", "distance_to_the_next_conduction_band_eV": 0.15, "hole_mass_mₑ": "over 50", "hole_masses_by_direction_mₑ": {"at 15° from [10−1]": 38, "at 21° from [1−11]": "over 50", "at 22° from the normal to the ac plane": "over 50"}, "hole_density_of_states_mass_mₑ": 24, "effective_density_of_valence_states_at_300_K_per_cm3": 3e+21, "valence_top_at": "near k = (0.04, 0.31, −0.44)", "distance_to_the_next_valence_band_eV": 0.01}, "structure": {"cell": {"a": 6.172, "b": 6.405, "c": 7.314, "alpha": 83.81, "beta": 101.08, "gamma": 100.96}, "sites": [["K", "2i", 0.2688, 0.1784, 0.4549], ["K", "2i", 0.2618, 0.1835, 0.9464], ["K", "2i", 0.2465, 0.6368, 0.2344], ["Rh", "2i", 0.2766, 0.7381, 0.7529], ["O", "2i", 0.0338, 0.7469, 0.8621], ["O", "2i", 0.3294, 0.5016, 0.6607], ["O", "2i", 0.4906, 0.98, 0.7505]], "relaxed_in": "r²SCAN", "starting_structure": "a calculated one from the Open Quantum Materials Database"}, "ground_state": {"method": "r²SCAN", "program": "dft", "energy_above_hull_meV_per_atom": 51, "magnetic_order": "none"}, "notes_on_the_results": {"notes": ["Holes, whose edge lies at a point near k = (0.04, 0.31, −0.44): 38.4 mₑ at 15° from [10−1], 66 at 21° from [1−11] and 94 at 22° from the normal to the ac plane, with a harmonic mean of 58. Their density-of-states mass, with all bands and valleys, is 24.2 mₑ. At the edge's own wavevector, the next band lies 0.06 eV lower. Among the states within 0.1 eV of the edge, that vertical distance falls to about 0.01 eV.", "The gap of these bands, 1.11 eV, is well under HSE06's with spin–orbit coupling, 2.59, but HSE06 can overstate the gaps of such compounds, so either may be the nearer.", "The remaining notes are on the crystal's structure and ground state.", "The crystal's relaxation moved far from the starting structure.", "Started from a learned potential's guess instead, DFT relaxes the crystal into another form, with space group Cmcm and 19.43 Å³ per atom, which is 34 meV per atom lower, and which the energy above the hull doesn't count."], "on_the_method": {"known_error": "We have no test on bands as narrow as its electrons' and holes', whose masses depend strongly on the functional, and whose real carriers often hop as small polarons."}}, "run_times": {"this_property": ["r²SCAN single point with band energies, 5 runs (14 atoms, 40 k-points): from 8 s (bands at 101 k-points) to 29 s (bands at 298 k-points) on 16 vCPUs, summing to 74 s.", "r²SCAN single point with band energies (14 atoms, 40 k-points, bands at 1 k-point): 20 s on 4 vCPUs (Intel Xeon).", "BoltzTraP2, band interpolation and Boltzmann transport (14 atoms, 8 bands, 627 irreducible k-points): 15 s on 4 vCPUs (AMD EPYC).", "Together these used 22 vCPU-minutes."]}}